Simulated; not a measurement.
{"formula": "C11H16N2O6Zn", "space_group": "P1", "property": "band gap", "method": {"name": "HSE06, without phonons or spin–orbit coupling, but for the values that name the coupling", "program": "dft"}, "notes": ["Coordinates of k are in the reciprocal axes of the conventional cell."], "structure": {"cell": {"a": 6.108, "b": 6.914, "c": 8.677, "alpha": 101.89, "beta": 104.39, "gamma": 112.24}, "sites": [["N", "1a", -0.0018, 0.0041, 0], ["N", "1a", 0.3488, 0.6954, 0.3934], ["H", "1a", 0.0405, 0.2438, 0.8786], ["H", "1a", 0.113, 0.57, 0.2154], ["H", "1a", 0.1634, 0.0605, 0.8185], ["H", "1a", 0.1299, 0.6432, 0.5428], ["H", "1a", 0.1507, 0.2295, 0.3344], ["H", "1a", 0.1828, -0.0161, 0.3172], ["H", "1a", 0.3468, 0.2976, 0.1199], ["H", "1a", 0.4494, 0.6494, 0.9764], ["H", "1a", 0.4438, 0.4433, 0.8469], ["H", "1a", 0.4912, 0.8565, 0.8123], ["H", "1a", 0.598, 0.7632, 0.2665], ["H", "1a", 0.6519, 0.1971, 0.4224], ["H", "1a", 0.6343, 0.436, 0.4053], ["H", "1a", 0.8255, 0.3774, 0.1152], ["H", "1a", 0.8781, 0.047, 0.047], ["H", "1a", 0.9843, 0.9833, 0.5288], ["Zn", "1a", 0.8973, 0.6668, 0.9552], ["C", "1a", 0.0028, 0.0694, 0.8477], ["C", "1a", 0.2594, 0.1303, 0.1265], ["C", "1a", 0.2671, 0.1494, 0.307], ["C", "1a", 0.3218, 0.7217, 0.5435], ["C", "1a", 0.414, 0.0128, 0.0811], ["C", "1a", 0.5257, 0.8408, 0.6951], ["C", "1a", 0.5385, 0.2856, 0.4332], ["C", "1a", 0.5675, 0.3587, 0.6169], ["C", "1a", 0.5835, 0.7883, 0.3906], ["C", "1a", 0.7698, 0.9348, 0.6924], ["C", "1a", 0.7973, 0.908, 0.5356], ["O", "1a", 0.2934, 0.8041, 0.0074], ["O", "1a", 0.3779, 0.2915, 0.6587], ["O", "1a", 0.5334, 0.5532, 0.9646], ["O", "1a", 0.6474, 0.1225, 0.1212], ["O", "1a", 0.795, 0.4906, 0.7182], ["O", "1a", 0.9667, 0.4939, 0.1023]], "relaxed_in": "r²SCAN+rVV10", "starting_structure": "a measured one from the Crystallography Open Database"}, "values": {"band_gap_eV": 5.31, "gap_type": "indirect, but nearly direct", "valence_top_at": "zone-boundary point k = (0.5, 0, 0)", "conduction_bottom_at": "zone-boundary point k = (0.5, −0.5, 0)", "least_direct_gap_eV": 5.34, "least_direct_gap_at": "zone-boundary point k = (0.5, 0, 0)", "band_gap_with_spin_orbit_eV": 5.31}, "ground_state": {"method": "r²SCAN+rVV10", "program": "dft", "energy_above_hull_meV_per_atom": 128, "band_gap_eV": 4.08, "magnetic_order": "none"}, "notes_on_the_results": {"notes": ["Spin–orbit coupling doesn't change the gap in r²SCAN on this structure, and so is taken not to change HSE06's."], "on_the_method": {"known_error": "In our tests on crystals other than halides to which it gave 4 to 6 eV, HSE06 missed 14 measured band gaps by 0.4 eV on average, nearly always too narrow, and 28 edges of absorption by as much, either way."}}, "run_times": {"this_property": ["HSE06 single point with band energies (36 atoms, 18 k-points, bands at 7 k-points): 39 s on 16 vCPUs (AMD EPYC).", "r²SCAN single point, 2 runs (36 atoms): 9 s (40 k-points) and 16 s (120 k-points) on 16 vCPUs (AMD EPYC).", "r²SCAN single point with band energies, 3 runs (36 atoms, 40 k-points): from 10 s (bands at 15 k-points) to 24 s (bands at 155 k-points) on 16 vCPUs (AMD EPYC), summing to 47 s.", "r²SCAN+SOC single point with band energies (36 atoms, 40 k-points, with a search for the band edges over many further k-points): 96 s on 16 vCPUs (AMD EPYC).", "Together these used 55 vCPU-minutes.", "Of these, the runs added for a study of the band edges with spin–orbit coupling (methods run: r²SCAN, r²SCAN+SOC) used 45 vCPU-minutes.", "A calculation may also rest on runs that weren't added for it."]}}